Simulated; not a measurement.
{"series": "Knocking the modifier's own atom off bare W(110), along the normal (6 in the cell, or 7.1 per nm²)", "what_changes": "the modifier, and with it the site", "about": "These values are gathered from the members' own records, and the series may have further members that aren't given here. A pair of members is compared in the methods that have both. The methods disagree on it if two put it in opposite orders, each by more than any stated margin, and it's otherwise too close to tell if one is within that margin. Signs are counted likewise. A percentage is null where the mean size is within the margin. Agreement between methods doesn't show that they're right.", "quantities": [{"quantity": "the least kick that takes it off, in eV", "methods_and_checks": ["Molecular dynamics in r²SCAN in VASP, on few k-points, with each threshold found to within 3%. Where surfaces are compared, each has one site, chosen for its few bonds to the host, and beside a foreign atom if any is. It needn't be the easiest site. A group's atoms all get the same velocity, and the threshold for a recoil of just one of them could be quite different. A sample was searched again in other functionals. Three thresholds in r²SCAN were checked against electron-beam damage. A threshold's largest part is the energy to free an atom, which was checked by 24 elements' cohesive energies, without zero-point or spin–orbit terms. In r²SCAN those are a mean of 0.36 eV (6%) off, and the differences between elements 0.51 eV (25%), of which 94% have the right sign. The three thresholds meet the marks that were set beforehand, but those differences miss theirs, of 20%, so a comparison between elemental solids is rough."], "members": [{"member": "added Cl: Cl from atom 63, with 3 bonds to W", "note": "Its own record lists doubts.", "r²SCAN": 4.16}, {"member": "added F: F from atom 63, with 2 bonds to W", "r²SCAN": 5.34}, {"member": "added H: H from atom 63, with 3 bonds to W", "r²SCAN": 3.17}, {"member": "added O: O from atom 60, with 3 bonds to W", "r²SCAN": 7.54}]}, {"quantity": "the frozen removal energy, in eV", "methods_and_checks": ["In VASP, on few k-points. The energy to take the kicked atoms far away with every atom frozen, theirs and the slab's, as single points on the r²SCAN structure. The slab and the free atoms are each neutral, and each the lowest that a few starting spins led to. The other methods start from r²SCAN's electronic states, and only rVV10 has long-range dispersion. Nothing relaxes, so it's more than a desorption energy. It can't be measured."], "members": [{"member": "added Cl: Cl from atom 63, with 3 bonds to W", "note": "Its own record lists doubts.", "r²SCAN": 4.01, "r²SCAN+rVV10": 4.22, "PBEsol": 4.32, "RPBE": 3.48}, {"member": "added F: F from atom 63, with 2 bonds to W", "r²SCAN": 5.27, "r²SCAN+rVV10": 5.36, "PBEsol": 5.63, "RPBE": 4.88}, {"member": "added H: H from atom 63, with 3 bonds to W", "r²SCAN": 3.14, "r²SCAN+rVV10": 3.18, "PBEsol": 3.2, "RPBE": 2.85}, {"member": "added O: O from atom 60, with 3 bonds to W", "r²SCAN": 7.36, "r²SCAN+rVV10": 7.47, "PBEsol": 7.93, "RPBE": 6.82}], "agreement": {"margin": 0.1, "all methods": {"on_each_member's_sign": {"agree": 4, "disagree": 0}, "on_each_pair's_order": {"agree": 6, "disagree": 0}}, "r²SCAN+rVV10 against r²SCAN": {"on_each_member's_sign": {"agree": 4, "disagree": 0}, "on_each_pair's_order": {"agree": 6, "disagree": 0}, "mean_difference": 0.113, "mean_absolute_difference_as_percent_of_the_mean_size": 2.3, "mean_absolute_difference_in_changes_between_members_as_percent_of_their_mean_size": 3.8}, "PBEsol against r²SCAN": {"on_each_member's_sign": {"agree": 4, "disagree": 0}, "on_each_pair's_order": {"agree": 6, "disagree": 0}, "mean_difference": 0.325, "mean_absolute_difference_as_percent_of_the_mean_size": 6.6, "mean_absolute_difference_in_changes_between_members_as_percent_of_their_mean_size": 11.4}, "RPBE against r²SCAN": {"on_each_member's_sign": {"agree": 4, "disagree": 0}, "on_each_pair's_order": {"agree": 6, "disagree": 0}, "mean_difference": -0.437, "mean_absolute_difference_as_percent_of_the_mean_size": 8.8, "mean_absolute_difference_in_changes_between_members_as_percent_of_their_mean_size": 6.4}}}]}